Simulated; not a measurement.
{"formula": "Ba2Pd5P4", "space_group": "Fmmm", "property": "orbital make-up of the electronic states", "method": {"name": "r²SCAN, with Löwdin's projections of the states", "program": "our DFT code", "known_error": "In our tests on 61 crystals, our DFT code and VASP agreed within 0.05 eV on a centre and 1 point on a share nine times in ten, but another choice of orbitals often changes a share by 10 to 60% of itself, and typically moves a centre by 0.1 eV, or by 0.3 for an early metal's d and 0.7 for a metal's p."}, "notes": ["Our DFT code projects the states on free atoms' orbitals, made orthogonal by Löwdin's method, and our own script averages over energy, so counts and shares are approximate.", "A shell's centre is the mean energy of the middle 80% of its filled states, over all its element's atoms, and its marks are the means around their 10% and 90% points. Its count includes its share of the bonds, so a formally empty shell has one too.", "Energies are from the Fermi level, and states are counted down to −12 eV, or −17 for Ba 5p and P 3p. A shell may have gaps between its marks, so its centre is a mean and needn't be a level. Weight in a distant band can pull a mark far out, and the centre too.", "Densities of states are of both spins, and are converged to about 5%, except beside narrow peaks and in dips. Those at the Fermi level are averaged over about 0.1 eV, so beside a steep edge they take in its tail.", "The rest of the states lies in shells that aren't named, such as most elements' outer s, or in no orbital, as between the atoms. Most metals' empty p shells aren't projected on, so their neighbours' counts and shares take in part of that weight.", "The empty d shell of Ba is projected on for the shares, and not for the counts.", "The d shell of Ba is wide enough to take in part of the neighbours' states, so its weight at the Fermi level can be too high.", "These states are calculated without spin–orbit coupling, which would split Ba 5p."], "values": {"filled_shells": {"Ba 5p": {"electrons_per_atom": 6.0, "centre_eV": -13.97, "lower_mark_eV": -14.4, "upper_mark_eV": -13.2}, "Pd 4d": {"electrons_per_atom": 9.2, "centre_eV": -3.57, "lower_mark_eV": -5.6, "upper_mark_eV": -1.6}, "P 3p": {"electrons_per_atom": 3.9, "centre_eV": -3.87, "lower_mark_eV": -6.2, "upper_mark_eV": -0.6}}, "states_at_the_fermi_level_per_eV_per_atom": 0.39, "mean_states_per_eV_per_atom_in_ranges_from_the_fermi_level": {"−1.5 to 0 eV": 0.61, "−0.3 to 0 eV": 0.44, "0 to 0.3 eV": 0.36, "0 to 1.5 eV": 0.35}, "shares_at_the_fermi_level_percent": {"P 3p": 48, "Pd 4d": 30, "Ba 5d": 12, "the rest": 10}, "states_at_the_fermi_level_per_eV_per_atom_of_its_element": {"Ba 5d": 0.26, "Pd 4d": 0.26, "P 3p": 0.51}}, "structure": {"cell": {"a": 6.027, "b": 11.451, "c": 12.744}, "sites": [["Ba", "8i", 0, 0, 0.3512], ["Pd", "4a", 0, 0, 0], ["Pd", "8e", 0.25, 0.25, 0], ["Pd", "8f", 0.25, 0.25, 0.25], ["P", "16m", 0, 0.1576, 0.1255]], "relaxed_in": "r²SCAN", "starting_structure": "a calculated one from the Alexandria database"}, "ground_state": {"method": "r²SCAN", "program": "our DFT code", "energy_above_hull_meV_per_atom": 63, "magnetic_order": "none"}, "notes_on_the_results": {"notes": ["Within 1.5 eV of the Fermi level the density of states, per eV and atom and averaged over about 0.1 eV, is highest (0.83) at −0.75 eV. It stays above half of that from −1.78 to −0.08 eV, which reaches beyond those 1.5 eV. Within 1.5 eV of the Fermi level it is lowest (0.22) at +0.70 eV."]}, "run_times": {"this_property": ["Our DFT code, r²SCAN single point with density of states, 2 runs (11 atoms, 7×7×7 k-mesh, 14×14×14 k-mesh for the density of states): 41 to 43 s each on 16 vCPUs (AMD EPYC).", "Of these, the runs added for the analysis of the shells (methods run: r²SCAN) used 11 vCPU-minutes.", "Of these, the runs added for the analysis of the Fermi level (methods run: r²SCAN) used 11 vCPU-minutes.", "A calculation may also rest on runs that weren't added for it."]}}